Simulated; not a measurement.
{"property": "migration barrier of a dopant or an impurity", "host": "SiC", "host_structure": "3C", "guest": "V", "defect": "interstitial V", "charge": 0, "unpaired_electrons": 5, "choice_of_charge": "A rough first look in r²SCAN tried the charges +4, +3, +2, +1 and 0. This one was taken as the lowest of those over part of the gap. It needn't be the stable one at a given Fermi level.", "definition": "The highest point of the lowest path that was found on which the guest can travel without end in at least one direction, counted from the defect's lowest form (a form is a relaxed local minimum), at a fixed charge and spin. As for diffusion in equilibrium, the path needn't pass through that form, though a guest that starts there has to get out of it first. The guest may take a host atom's site while that atom stays beside it (within 3.3 Å for the lowest form, unless the path has a lower one, and about 4.7 Å on the way, or 0.3 Å more in the larger cell). It leaves out the energy to form the defect, and any trapping at others.", "method": "Plane-wave PAW DFT in our DFT code, on the host's r²SCAN lattice, with the supercell fixed and all atoms free. Forms were relaxed from many starts and joined by climbing-image elastic bands, in r²SCAN at 420 eV, in 128 sites with one mean-value k-point. The search then went on from its low forms and hops in 250 sites with one mean-value k-point. In all it took 232 relaxations and 159 bands in r²SCAN. r²SCAN's barrier is from single points on the deciding structures, at 520 eV with 2×2×2 k-points. HSE06's adds to each of those the change from r²SCAN to HSE06 in the 128-site cell, where both relaxed the forms and the bands. HSE06 had no search of its own. The number of unpaired electrons was held, and a path on which it changes could be lower. There is no zero-point, thermal, spin–orbit or added dispersion term.", "known_errors": "Against measured barriers of interstitials, r²SCAN missed 13 in covalent semiconductors, mostly silicon, by 0.11 eV on average (at worst 0.75 too low); 5 of H, Li and He in TiO₂, SnO₂ and In₂O₃ by 0.42 eV on average (at worst 1.15 too low); and 10 loosely measured ones, most in nitrides, by 0.43 eV on average (at worst 1.15 too low). HSE06 did about as well. None was of a halogen or in HfO₂, ZrO₂ or Al₂O₃, and a measured barrier can include trapping or be along a harder direction. The search can miss a lower form or path. A second one, with other random starts and twice the effort, moved 3 of 97 barriers by over 0.1 eV. VASP, on the same structures, came within 0.02 eV of 18 r²SCAN barriers of closed-shell defects in hosts with a gap, on average, and 0.11 at worst.", "doubts": ["Some of these results are doubtful; see the notes after them."], "migration_barrier_eV": {"r2SCAN": 3.48, "HSE06": 3.5}, "r2SCAN_barrier_is_for_travel": "in all three dimensions", "directions": {"about": "These are r²SCAN's as relaxed, and those by extent count from form A. Directions and planes are in the conventional cell, and stand for their equivalents, which together may span more dimensions than one path does. All but the lowest had a lighter search, and so are upper bounds.", "r2SCAN_barriers_by_extent_of_travel_eV": {"in all three dimensions": 3.48}}, "path": {"about": "Structures and energies here are r²SCAN's as relaxed, before the final single points, and energies count from form A. A letter stands for all of a form's copies by symmetry, and a hop may be taken either way. Up to five of the lowest forms are listed, with those on the path. Other atoms than those named may lie well off their sites.", "forms": {"A": {"r2SCAN_energy_eV": 0.0, "is": "V between the sites. Nearest to the guest are 4 C at 2.00 Å and 6 Si at 2.32 to 2.33 Å."}, "B": {"r2SCAN_energy_eV": 1.27, "is": "V between the sites. Nearest to the guest are 4 Si at 2.15 Å and 6 C at 2.19 Å."}, "C": {"r2SCAN_energy_eV": 3.08, "is": "V on a site of Si, with a displaced Si atom 2.3 Å from it. Nearest to the guest are 4 C at 1.97 to 2.18 Å and 1 Si at 2.27 Å."}}, "hops": [{"hop": 1, "between": ["B", "A"], "largest_moves": "V by 1.9 Å", "r2SCAN_energies_along_it_eV": [1.27, 1.68, 2.42, 3.48, 2.15, 0.54, 0.0], "is_the_highest": true, "its_moments_or_occupations_change_on_the_way": true}], "a_sequence_of_hops_that_repeats": [1, 1], "at_the_highest_saddle": "Nearest to the guest are 3 C at 1.92 to 2.21 Å and 3 Si at 2.14 to 2.29 Å."}, "other_spins_with_energies_over_this_lowest_form": [{"unpaired_electrons": 3, "lowest_form_eV": {"r2SCAN": 0.24, "HSE06": 0.28}, "top_of_its_path_eV": {"r2SCAN": 2.88, "HSE06": 2.9}}, {"unpaired_electrons": 1, "lowest_form_eV": {"r2SCAN_in_the_smaller_cell": 0.31}, "top_of_its_path_eV": {"r2SCAN_in_the_smaller_cell": 3.09}}], "r2SCAN_as_relaxed_by_sites_in_the_supercell_eV": {"128": 3.55, "250": 3.48, "128, for the larger cell's form and saddle": 3.55}, "structures": {"about": "The cells are the host's r²SCAN ones. The atoms are those within 4.5 Å of the guest, in Å from it, as r²SCAN relaxed them. The saddle needn't lie beside the lowest form.", "space_group": "F-43m (216)", "conventional_cell_ang": [[4.356, 0.0, 0.0], [0.0, 4.356, 0.0], [0.0, 0.0, 4.356]], "supercell_ang": [[0.0, 10.891, 10.891], [10.891, 0.0, 10.891], [10.891, 10.891, 0.0]], "lowest_form": ["V 0.00 0.00 0.00", "C -1.15 1.15 1.15", "C -1.15 -1.15 -1.16", "C 1.16 -1.15 1.15", "C 1.16 1.15 -1.15", "Si -2.32 0.00 0.00", "Si 0.00 0.00 2.33", "Si 0.00 -2.33 0.00", "Si 0.00 2.33 0.00", "Si 0.00 0.00 -2.33", "Si 2.33 0.00 0.00", "C -3.30 -1.11 1.11", "C -3.30 1.11 -1.11", "C -1.11 -3.30 1.11", "C -1.11 -1.11 3.30", "C -1.11 3.30 -1.11", "C -1.11 1.11 -3.30", "C 1.11 1.11 3.30", "C 1.11 -3.30 -1.11", "C 1.11 -1.11 -3.30", "C 1.11 3.30 1.11", "C 3.30 1.11 1.11", "C 3.30 -1.11 -1.11", "Si -2.18 -2.18 2.18", "Si -2.18 2.18 -2.18", "Si 2.18 2.18 2.18", "Si 2.18 -2.18 -2.18", "Si -2.20 2.21 2.21", "Si -2.20 -2.21 -2.21", "Si 2.21 -2.21 2.21", "Si 2.21 2.21 -2.21"], "highest_saddle": ["V 0.00 0.00 0.00", "C -0.83 -0.04 1.74", "C 1.84 0.15 -0.83", "Si 1.16 1.80 0.07", "C -0.55 -2.02 -0.70", "Si -1.89 -1.03 0.51", "Si 0.59 -1.00 -1.97", "C -0.51 2.29 -0.69", "Si -1.61 1.18 -1.78", "Si 0.49 -0.95 2.63", "C -2.78 0.13 -0.68", "C 1.62 -1.99 1.45", "Si 2.79 -0.94 0.38", "C -0.53 0.14 -2.94", "Si 0.55 -3.12 0.39", "Si -1.69 1.22 2.64", "C 1.80 2.47 1.58", "Si 2.84 1.28 -1.87", "Si -1.61 3.38 0.42", "C -2.72 2.32 1.50", "C -2.83 -2.15 1.56", "Si 0.60 3.42 -1.81", "Si -1.63 -3.11 -1.79", "C 1.70 -2.08 -2.93", "Si 2.76 1.24 2.59", "C 1.63 0.16 3.65", "Si -3.82 1.24 0.41", "C 1.68 2.33 -2.92", "C 3.84 0.16 1.48", "Si 0.58 1.24 -4.00", "C -0.55 -2.08 3.72", "Si -3.83 -0.95 -1.79", "Si 0.57 3.44 2.60", "C -0.53 2.33 3.66", "Si -1.63 -3.15 2.61", "C 3.85 -2.05 -0.70", "Si -1.63 -0.95 -4.00", "C -2.72 -2.02 -2.88", "C -0.54 -4.20 1.49"]}, "notes_on_the_results": {"doubts": ["In r²SCAN, at the highest saddle, a mostly filled level lies 0.13 eV above the host's conduction edge, so with that method's gap the defect may not hold this charge there.", "If the spin changes on the way, to 3 unpaired electrons, the barrier in r²SCAN could be as low as 2.88 eV. The crossing between the spins wasn't calculated.", "If the spin changes on the way, to 3 unpaired electrons, the barrier in HSE06 could be as low as 2.90 eV. The crossing between the spins wasn't calculated.", "If the spin changes on the way, to 1 unpaired electrons, the barrier in r²SCAN in the smaller cell could be as low as 3.09 eV. The crossing between the spins wasn't calculated."]}, "warnings_in_any_run_including_those_set_aside": {"cutoff_below_recommended": "The cutoff of 420 eV is below the recommended 500 eV.", "changed_orbitals": "An atom's p, d or f electrons moved to other orbitals or atoms between two SCF runs.", "changed_spin": "The magnetic moment of an atom or the cell changed by 0.4 Bohr magnetons between two SCF runs.", "neb_electronic_states": "The barrier may be based on energies from two different electronic states.", "neb_end_point": "The last end point has a residual force of 0.132 eV/Å, so the barrier from this end point is underestimated.", "lost_moment": "An atom or the cell lost its initial magnetic moment.", "gap_may_close": "At the first end point: The band gap may be spurious or overestimated because this calculation uses exact exchange with too few k-points."}, "run_times": ["a first look at one charge, with several r²SCAN relaxations side by side, in our DFT code (129 atoms): 351 s on 16 vCPUs (AMD EPYC).", "a stretch of the search, which is many r²SCAN relaxations and elastic bands, in our DFT code, 14 runs (129 to 251 atoms): 418 to 7,277 s each on 16 vCPUs (AMD EPYC).", "r²SCAN single point, in our DFT code, 10 runs (129 atoms): 21 to 48 s each on 16 vCPUs (AMD EPYC).", "r²SCAN single point, at the higher cutoff and on the finer mesh, in our DFT code, 4 runs (251 atoms): 196 to 271 s each on 16 vCPUs (AMD EPYC).", "relaxations in r²SCAN and then in HSE06, in our DFT code, 2 runs (129 atoms): 177 to 405 s each on 16 vCPUs (AMD EPYC).", "elastic bands in r²SCAN and then in HSE06, with their ends' relaxations, in our DFT code, 2 runs (129 atoms): 1,836 to 1,847 s each on 16 vCPUs (AMD EPYC).", "HSE06 single point, in our DFT code, 2 runs (129 atoms): 158 to 161 s each on 16 vCPUs (AMD EPYC)."]}